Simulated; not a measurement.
{"step": "PH3* → PH2* + H*", "face": "β-Mo₂N(001)", "about": "Part of a network of reactions for the thermal atomic layer deposition of Mo2N on itself. The slab was cut from the crystal at rev-vdW-DF2's lattice (a = 4.244, c = 7.987 Å), and is 10.3 Å thick, with its lowest 67% of atoms held and Mo and N outermost. In rev-vdW-DF2 it had the lowest surface energy of 12 endings with the film's own formula, of 8 low-index faces that aren't polar, each in its smallest cell. In rev-vdW-DF2's tests of this slab with Cl, CO and an adatom, a finer k-mesh than the energies' moved an energy of adsorption by up to 0.03 eV (1.3%), a wider cell (where the site was the same) by 0.01 eV (0.4%), and more held layers by 0.01 eV (0.6%), where the percentages are of those energies' mean size. In rev-vdW-DF2 3.5% of the bulk crystal's phonon modes are imaginary, down to 125i cm⁻¹, so it may distort, though this slab didn't. By that functional's static energies this ending would take up more N wherever the film is stable, so a lone fragment here binds to a face that would probably be partly covered. Vibrations are taken on a rigid slab, so by the reduced mass the stretch of a bond to one of its N, other than H's, can be a quarter or more too low. The film is taken to be this form of the crystal, though it may grow in another, or be amorphous.", "method": "Plane-wave PAW DFT in our DFT code. rev-vdW-DF2 made the structures and vibrations, from starts that learned potentials proposed, and r²SCAN+rVV10, optB88-vdW and RPBE are single points on those structures. optB88-vdW is close kin to rev-vdW-DF2, so their agreement shows little, and RPBE has no dispersion, so it binds large fragments too weakly. A star marks what is adsorbed. Each fragment is alone in its cell on a clean face, where a film that grows is crowded and rough. Energies are electronic, with no zero-point energy unless they say so. The slab is Mo72N36, with its lowest 72 atoms held, in a cell of 1.08 nm² by 27.5 Å, with a dipole correction. Its k-mesh is 2×2 shifted for structures and 3×3 shifted for energies, which are extrapolated from a Gaussian smearing of 0.2 eV. Each energy had a search for lower electronic states. rev-vdW-DF2's also tested for a magnet, and the other methods have spin only where it found one. Wavenumbers are with the slab held still, so by the reduced mass the stretch of a bond to one of its atoms is too low, by up to about half where that atom is much the lighter. Reactants and products are each at their lowest found, and apart, from runs that aren't among those timed here. Free molecules and solids were relaxed in rev-vdW-DF2 too, in cells and meshes of their own, and each method has one cutoff for them and the slab. Atoms count as bonded within 1.22 times the sum of their covalent radii plus 0.1 Å, and hollows of different stacking aren't told apart.", "search": "The learned potential PET-MAD began 18 scans and 40 guesses with the bonds half made, and refined the lowest, which it also tried at 24 other places. Another learned potential climbed from 32 copies of the lowest tops. DFT tried 2 of the lowest paths, and a lower one may exist. Moves between sites and conformers are taken to be faster than the step. One calculator jumped between all these structures, which is the likely cause of any warning on its trajectory's energy.", "known_errors": ["Against 15 barriers of small molecules on Ru, Rh, Ir and NiAl, derived from measurements (three are those of functionals that match molecular beams, one of them RPBE), the mean absolute error was 0.41 eV (46% of the mean size) in rev-vdW-DF2, 0.50 (55%) in r²SCAN+rVV10, 0.35 (39%) in optB88-vdW and 0.16 (18%) in RPBE. On average rev-vdW-DF2 put the 7 from the gas 0.56 eV (77%) too low, the 5 splittings on the surface 0.29 eV (31%) too low and the 3 recombinations 0.28 eV (22%) too high. In rev-vdW-DF2, 29 differences between them of over 0.2 eV (0.87 on average) were 58% off, and 86% had the right sign. So rev-vdW-DF2 missed our pass mark (0.2 eV and 25%, with differences under 50% off and 85% right in sign). RPBE met it. Trends between faces are barely tested. No measured case had a halogen, a precursor or a large ligand, or was on Mo or a silicide.", "A random 162 steps were searched again on PET-MAD alone, about three times as hard and from another seed. In rev-vdW-DF2 its top was over 0.1 eV lower (about 14% of a typical barrier) in 24, and that much higher in 11. Only 10 of the lower ones were converged saddles that lead to the products, and those were at most 0.5 eV lower.", "As a test of the program alone, VASP made r²SCAN+rVV10 single points on the same structures for 1099 steps of smaller fragments without spin. Its barriers differed from our DFT code's by a mean 0.004 eV (0.6% of their mean size), and by at most 0.03."], "outcome": "The top is a saddle that was converged on DFT's forces, with a negative curvature along its mode. DFT relaxations from its two sides gave the structures before and after it. Those could stop at 0.05 eV/Å, so either may be a shelf and no true minimum. The saddle's mode hardly changes the reacting P–H distance, so it's mainly another motion, such as a turn, a slide or an approach to the slab.", "top_above_the_reactants_eV": {"rev-vdW-DF2": 0.11, "r²SCAN+rVV10": 0.1, "optB88-vdW": 0.12, "RPBE": 0.17, "range": "0.07 eV, 56% of their mean size (0.02 eV without RPBE)"}, "top_above_the_free_molecule_eV": {"rev-vdW-DF2": -1.16, "r²SCAN+rVV10": -1.27, "optB88-vdW": -1.13, "RPBE": -0.52, "range": "0.75 eV, 74% of their mean size (0.14 eV without RPBE)", "signs": "agree"}, "reaction_energy_eV": {"rev-vdW-DF2": -0.91, "r²SCAN+rVV10": -0.98, "optB88-vdW": -0.83, "RPBE": -0.74, "range": "0.24 eV, 28% of their mean size (0.15 eV without RPBE)", "signs": "agree"}, "rates": {"about": "By transition-state theory, at kT/h over the highest in free energy of the top and the two sides, with no tunnelling, diffusion or count of equivalent paths. Where two fragments meet, a constant is per site, and is to be multiplied by both coverages. The adsorbate's atoms vibrate harmonically on a rigid slab, with imaginary modes and those under 50 cm⁻¹ raised to that, which understates the entropy of what is loosely bound.", "°C": [200, 300, 400], "forward": {"rev-vdW-DF2_zero_point_change_to_the_top_eV": -0.02, "rev-vdW-DF2_prefactor_over_the_top_at_300_°C_per_s": "6.0e+11", "log10_rate_constant_per_s": {"rev-vdW-DF2": [10.8, 11.0, 11.1], "r²SCAN+rVV10": [11.0, 11.1, 11.2], "optB88-vdW": [10.7, 10.9, 11.0], "RPBE": [10.2, 10.5, 10.6], "range": [0.8, 0.6, 0.6], "range_without_RPBE": [0.3, 0.2, 0.2]}}, "backward": {"rev-vdW-DF2_zero_point_change_to_the_top_eV": 0.1, "rev-vdW-DF2_prefactor_over_the_top_at_300_°C_per_s": "5.8e+12", "log10_rate_constant_per_s": {"rev-vdW-DF2": [0.9, 2.9, 4.4], "r²SCAN+rVV10": [0.3, 2.4, 4.0], "optB88-vdW": [1.6, 3.6, 4.9], "RPBE": [2.0, 3.9, 5.2], "range": [1.7, 1.5, 1.2], "range_without_RPBE": [1.3, 1.2, 0.9]}}, "from_the_gas": {"about": "Of an ideal gas that is trapped at every collision, and then either leaves or takes this step, on 15 sites a nm².", "collisions_per_site_and_s_at_10_Pa": [14000.0, 13000.0, 12000.0], "log10_chance_per_collision": {"rev-vdW-DF2": [0.0, 0.0, 0.0], "r²SCAN+rVV10": [0.0, 0.0, 0.0], "optB88-vdW": [0.0, 0.0, 0.0], "RPBE": [0.0, -0.1, -0.3], "range": [0.0, 0.1, 0.3], "range_without_RPBE": [0.0, 0.0, 0.0]}}}, "in_rev-vdW-DF2": {"apart": {"PH3*": "P to 1 Mo", "H*": "H to 4 Mo", "PH2*": "P to 2 Mo"}, "along_the_path": {"before": {"eV_against_the_top_on_the_structures_mesh": -0.11, "parting_P1–H4_Å": 1.42, "bonded": "P to 1 Mo"}, "top": {"eV_against_the_top_on_the_structures_mesh": 0.0, "parting_P1–H4_Å": 1.45, "bonded": "P to 1 Mo"}, "after": {"eV_against_the_top_on_the_structures_mesh": -1.0, "parting_P1–H4_Å": 4.02, "bonded": "P to 2 Mo; H to 3 Mo"}}, "at_the_top": {"bonds_to_the_slab_Å": {"P1–Mo(s)": [2.46]}, "own_bonds_Å": {"P1–H2": 1.43, "P1–H3": 1.44, "P1–H4": 1.45}, "bader_charge_e": -0.05, "bader_charges_e": {"P1": 1.31, "H2": -0.46, "H3": -0.44, "H4": -0.46}, "work_function_eV": {"clean": 4.15, "with_it": 3.77}, "d_band_centre_of_the_bonded_atoms_when_clean_eV": -0.25, "largest_move_of_a_slab_atom_Å": 0.11, "wavenumbers_cm-1": "90i 83 181 242 450 464 978 1013 1067 2072 2218 2323", "structure_Å": "P1 0.00 0.00 2.02; H2 -1.18 0.15 2.81; H3 0.95 0.28 3.06; H4 0.12 -1.44 2.16; Mo(s) 0.22 0.78 -0.30"}}, "notes": ["No barrier was sought between the gas and its adsorbed state."], "run_times": ["a search for a fragment's poses with the learned potential PET-MAD (112 atoms): 293 s on 16 vCPUs (Intel Xeon).", "a search for a step's saddles with the learned potential PET-MAD (112 atoms): 2,241 s on 16 vCPUs (AMD EPYC).", "rev-vdW-DF2 search for a saddle and its ends in our DFT code, with the learned potential PET-MAD choosing the steps (112 atoms): 1,101 s on 16 vCPUs (AMD EPYC).", "rev-vdW-DF2 relaxation of a slab in our DFT code (108 atoms): 56 s on 16 vCPUs (AMD EPYC).", "rev-vdW-DF2 single point on a slab in our DFT code, with a search for lower electronic states, 3 runs (108 to 112 atoms): 31 to 1,487 s each on 16 vCPUs (AMD EPYC, Intel Xeon).", "r²SCAN+rVV10 single point on a slab in our DFT code, with a search for lower electronic states, 2 runs (108 to 112 atoms): 227 to 305 s each on 16 vCPUs (AMD EPYC).", "optB88-vdW single point on a slab in our DFT code, with a search for lower electronic states, 2 runs (108 to 112 atoms): 95 to 184 s each on 16 vCPUs (Intel Xeon).", "RPBE single point on a slab in our DFT code, with a search for lower electronic states, 2 runs (108 to 112 atoms): 69 to 122 s each on 16 vCPUs (AMD EPYC, Intel Xeon).", "searches for saddles and their ends with a learned potential, and not DFT (112 atoms): 26 s on one shared H100.", "rev-vdW-DF2 force constants of an adsorbate by finite differences in our DFT code (112 atoms): 563 s on 16 vCPUs (Intel Xeon)."]}